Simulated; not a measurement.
{"formula": "YAl3N4", "space_group": "Cm", "property": "core-level binding energy in X-ray photoemission", "of": {"line": "Y 3d5/2"}, "method": {"name": "HSE06 without the valence electrons' spin–orbit coupling, with a core electron taken out of one atom in a supercell of 64 atoms, and the valence electrons relaxed (ΔSCF)", "program": "dft", "known_error": "In our tests without moments, this calculation in HSE06 put 15 measured lines of elements past Ti too low by 0.4 to 2.8 eV, so only differences between one element's crystals should be set against measurements."}, "notes": ["The hole leaves the supercell charged. The DFT code adds 0.44 eV for its periodic images, with the electrons' permittivity of 4.8 to 5.2 that it gives in r²SCAN.", "Counted from the valence band's top, an energy tells as much of that top as of the atom's charge, and a spectrum that is counted from the Fermi level would lie higher.", "The energies are the calculation's own, with no measured line to set their scale. In the supercell, the DFT code's search for a lower state of the electrons was off. Satellites, vibrations and surfaces are left out.", "The remaining notes are on the crystal's structure and ground state.", "The gap in r²SCAN is typically 20 to 30% too narrow, by our tests."], "structure": {"cell": {"a": 11.845, "b": 3.27, "c": 5.734, "beta": 118.32}, "sites": [["Y", "2a", 0, 0, 0], ["Al", "2a", 0.236, 0, 0.8851], ["Al", "2a", 0.4981, 0, 0.4855], ["Al", "2a", 0.7509, 0, 0.4139], ["N", "2a", 0.0531, 0, 0.6809], ["N", "2a", 0.3038, 0, 0.2897], ["N", "2a", 0.5733, 0, 0.2668], ["N", "2a", 0.7878, 0, 0.784]], "relaxed_in": "r²SCAN", "starting_structure": "an ordered model of a disordered alloy, made by putting other elements into a structure from the Materials Project or the Crystallography Open Database and relaxing it with the learned potential PET-OMat"}, "values": {"binding_energy_from_the_valence_band_top_eV": 152.5, "counted_from": "the valence band's top"}, "ground_state": {"method": "r²SCAN", "program": "dft", "energy_above_hull_meV_per_atom": 276, "magnetic_order": "none"}, "notes_on_the_results": {"notes": ["The same calculation in plain r²SCAN gives 154.40 eV. Part of that difference is the core's own, and alike in all of the element's crystals."]}, "run_times": {"this_property": ["HSE06 single point (8 atoms, 64 k-points): 10 s on 16 vCPUs (AMD EPYC).", "r²SCAN DFPT permittivity and Born charges with their ground state (8 atoms, 200 k-points, further k-points of its own for the field's response): 8 s on 16 vCPUs (AMD EPYC).", "pydefect, image-charge correction: 3 s on 4 vCPUs (AMD EPYC).", "HSE06 ΔSCF core-level binding energy from a ground state and a spin-polarised core-hole run (64 atoms, 8 k-points): 16 min on 16 vCPUs (AMD EPYC).", "r²SCAN single point (8 atoms, 64 k-points): 6 s on 4 vCPUs (AMD EPYC).", "r²SCAN ΔSCF core-level binding energy from a ground state and a spin-polarised core-hole run (64 atoms, 8 k-points): 44 s on 16 vCPUs (AMD EPYC).", "Together these used 4.5 vCPU-hours."]}}